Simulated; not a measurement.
{"title": "Ligand's removal by a hydrogen atom, on α-cristobalite SiO₂(101) with 4.9 single silanols per nm²: first AlMe₂Cl monomer binds at O–H and loses Me as CH₄; and in this step an H atom takes the grafted group's Me, as CH₄", "sort": "ligand's removal by a hydrogen atom", "process": "Steps of this sort occur in a plasma's half-cycle of atomic layer deposition. These molecules and this surface are one of many combinations that were calculated for comparison, and need not be a working process.", "equation": "O–AlMeCl* + H → O–AlCl* + CH₄", "notation": "A star marks what is bound to the surface. The atoms before a grafted atom count the surface's hydrogens that its ligands have taken, and it may be bonded to more. Me is methyl.", "surface": "α-cristobalite SiO₂(101) with 4.9 single silanols per nm², carrying the product of O–H* + AlMe₂Cl → O–AlMeCl* + CH₄. Its Al atom is bonded to one O and one OH of the face's own", "molecules": ["AlMe₂Cl, chlorodimethylaluminium (DMAC)", "H, hydrogen atom", "CH₄, methane"], "series": [{"series": "on several surfaces: first AlMe₂Cl monomer binds at X–H and loses Me as CH₄; and in this step an H atom takes the grafted group's Me, as CH₄", "what_changes": "the surface", "here": "α-cristobalite SiO₂(101) with 4.9 single silanols per nm²"}, {"series": "on α-cristobalite SiO₂(101) with 4.9 single silanols per nm²: first a precursor of Al binds at O–H and loses Me as CH₄; and in this step an H atom takes the grafted group's Me, as CH₄", "what_changes": "the rest of the precursor", "here": "AlMe₂Cl monomer"}, {"series": "on α-cristobalite SiO₂(101) with 4.9 single silanols per nm²: first AlMe₂Cl monomer binds at O–H and loses Me as CH₄; and in this step an H atom takes the grafted group's L, as HL", "what_changes": "which ligand L reacts", "here": "Me"}], "method": {"slab": "The slab was cut from the bulk crystal, with two sheets of tetrahedra. Its lowest layers are held at the bulk's places, and their cut bonds are capped with H. Its top was annealed with the learned potential PET-MAD-S 1.6, and r²SCAN+rVV10 then chose among several forms. The cell has r²SCAN+rVV10's own lattice constants. For this record DFT relaxed all but the 40 held atoms of the slab's 117 (AlSi₃₂CH₁₈O₆₄Cl), in a periodic cell of 12.86 by 12.86 Å at 99° (1.63 nm²) that is 25 Å high. Any DFT that went into making the slab beforehand, as for its lattice constants, was done in our DFT code, another plane-wave PAW code.", "dft": "Plane-wave PAW DFT in VASP 6.6.1, with a cutoff of 500 eV, the Γ point alone, Gaussian smearing of 0.01 eV and a dipole correction. Each gas is one molecule in a box, at the same cutoff. The PAW datasets are VASP's Al, C_GW_new, Cl_h, H_GW, O_GW_new and Si, whose projectors are applied in real space on slabs. Structures were converged on r²SCAN+rVV10's own forces, to 0.03 eV/Å unless a doubt says otherwise, by our optimiser, in which a learned potential only chooses the next point. Each energy is then a single point from a fresh start, with its total moment held at a whole number. Where a closed shell on a slab had orbitals that polarise easily, or a narrow gap, a start with opposed moments was tried too, and a triplet if that won, if the gap was narrow or, in r²SCAN+rVV10, if one atom had filled and empty levels close together. A molecule with a small gap was tried at other total moments. Other methods began from r²SCAN+rVV10's moments, and on a slab kept an open shell's total. The lowest state is given, and that search can miss a lower one. The values in HSE06-D3(BJ), rev-vdW-DF2 and RPBE are such single points on r²SCAN+rVV10's structures, and not those methods' own minima or saddles. RPBE has no dispersion term, so can put a state that dispersion binds, as it does a large adsorbed molecule, far too high. Short launches in RPBE start each run, seed its spins, and print the charges of r²SCAN+rVV10's orbitals, which they then hold still. Their energies and forces, of which VASP can warn, aren't used.", "search": "Paths were searched with the potential PET-MAD (PET-MAD-S 1.6, learned from r²SCAN without spin), with D3(BJ) added. From 1 choice of reacting atoms it relaxed 160 poses with the bonds half made, tried to climb from 5 of them to saddles, and drove the bonds from 52 other starts, and found 14 paths, repeats included. One of the lowest paths was then tried in DFT. Each saddle has a negative curvature in DFT, and was followed down on both sides. A lower path, or another reaction altogether, may exist. Any barrier between the gas and the path's start wasn't searched for in DFT.", "zero_point_terms": "They are harmonic, from the vibrations of 10 atoms at and around the reacting bonds, with all the others held. Each is for r²SCAN+rVV10's own states, and needn't suit a method whose value is between others. DFT's are from central differences of 0.03 Å, which soften the turning of an X–H, so that a free H₂'s or HF's reads up to about 200i cm⁻¹. "}, "known_errors": ["This sort of step hasn't been checked against measurements. Where 17 of our saddles' energies from the gas were set against experiments, mostly for small molecules on silicon and metals, r²SCAN+rVV10 was off by 0.38 eV on average (70% of their mean size), and too low in 16. On the same structures the error was 0.30 eV (55%) in rev-vdW-DF2, 0.28 eV (51%) in RPBE. These checks, and any counts of repeated searches, are from calculations in our DFT code, another code. On our DFT code's structures for 81 cases, VASP's barriers and energies differed from that code's by a mean 0.016 eV in r²SCAN+rVV10 (1.4% of their mean size), by 0.009 eV or less in HSE06-D3(BJ) and RPBE (under 1%), and by 0.031 eV in rev-vdW-DF2 (3%). In the 38 quickest of 64 cases that were repeated whole, r²SCAN+rVV10's values differed by a median 0.013 eV (1%). But three of those searches ended with another path or site, and had values up to fourfold, or 1.5 eV, apart.", "In 97 random steps of this kind, searched with one potential, a second search with twice the tries found a path more than 0.1 eV lower, or one with no barrier, in 16, where barriers averaged 0.9 eV. Three slower ones hadn't ended, and neither search can find a mechanism that wasn't among its routes.", "In our DFT code, a finer k-mesh moved barriers and reaction energies by under 0.01 eV on average (under 1%), and by 0.17 eV at most.", "Energies are electronic ones, extrapolated to no smearing, with no zero-point, thermal or entropy terms and no spin–orbit coupling. They hold for this slab and coverage, and the slab's size wasn't varied for this case."], "reacting_bonds": {"site_and_mechanism": "at the ligand's C", "bonds_to_form": ["H118–C113"], "bonds_to_break": ["Al112–C113"]}, "outcome": "One saddle was found on the path.", "values": [{"quantity": "barrier", "definition": "The energy of the saddle less that of intermediate 1.", "eV": {"r²SCAN+rVV10": 0.87, "HSE06-D3(BJ)": 0.97, "rev-vdW-DF2": 0.71, "RPBE": 0.8}, "agreement": "The slab's 3 methods with dispersion span 0.26 eV, or 30% of r²SCAN+rVV10's value.", "zero_point_term_to_add_eV": {"r²SCAN+rVV10": 0.07}}, {"quantity": "saddle's energy from the gas", "definition": "The energy of the saddle less that of the reactants apart. It's negative where the saddle lies below the gas's level.", "eV": {"r²SCAN+rVV10": 0.79, "HSE06-D3(BJ)": 0.94, "rev-vdW-DF2": 0.64, "RPBE": 0.87}, "agreement": "The slab's 3 methods with dispersion agree on the sign, and span 0.30 eV, or 38% of r²SCAN+rVV10's value. RPBE, without dispersion, has the same sign as r²SCAN+rVV10.", "zero_point_term_to_add_eV": {"r²SCAN+rVV10": 0.09}}, {"quantity": "reverse barrier", "definition": "The energy of the saddle less that of the path's end.", "eV": {"r²SCAN+rVV10": 1.86, "HSE06-D3(BJ)": 1.95, "rev-vdW-DF2": 1.84, "RPBE": 1.94}, "agreement": "The slab's 3 methods with dispersion span 0.11 eV, or 6% of r²SCAN+rVV10's value.", "zero_point_term_to_add_eV": {"r²SCAN+rVV10": -0.16}}, {"quantity": "largest rise", "definition": "Each method's own largest rise from one state to a later one, between the reactants and the products, among the states that it calculated. In r²SCAN+rVV10 it's from intermediate 1 to the saddle.", "eV": {"r²SCAN+rVV10": 0.87, "HSE06-D3(BJ)": 0.97, "rev-vdW-DF2": 0.71, "RPBE": 0.87}, "agreement": "The slab's 3 methods with dispersion span 0.26 eV, or 30% of r²SCAN+rVV10's value.", "zero_point_term_to_add_eV": {"r²SCAN+rVV10": 0.07}}, {"quantity": "adsorption energy", "definition": "The energy of intermediate 1 less that of the reactants apart. It's negative where the gas binds, before it reacts. Only places near the reacting sites were searched.", "eV": {"r²SCAN+rVV10": -0.07, "HSE06-D3(BJ)": -0.03, "rev-vdW-DF2": -0.07, "RPBE": 0.07}, "agreement": "The slab's 3 methods with dispersion agree on the sign, and span 0.04 eV. RPBE, without dispersion, has the opposite sign to r²SCAN+rVV10.", "zero_point_term_to_add_eV": {"r²SCAN+rVV10": 0.02}}, {"quantity": "reaction energy", "definition": "The energy of the products apart less that of the reactants apart. It's negative where the step releases energy. The surface after was relaxed from this path's end, and may not be in its lowest form.", "eV": {"r²SCAN+rVV10": -0.91, "HSE06-D3(BJ)": -0.84, "rev-vdW-DF2": -1.06, "RPBE": -1.16}, "agreement": "The slab's 3 methods with dispersion agree on the sign, and span 0.22 eV, or 24% of r²SCAN+rVV10's value. RPBE, without dispersion, has the same sign as r²SCAN+rVV10.", "zero_point_term_to_add_eV": {"r²SCAN+rVV10": 0.24}}, {"quantity": "reaction energy before anything leaves", "definition": "The energy of the path's end less that of the reactants apart.", "eV": {"r²SCAN+rVV10": -1.07, "HSE06-D3(BJ)": -1.01, "rev-vdW-DF2": -1.21, "RPBE": -1.07}, "agreement": "The slab's 3 methods with dispersion agree on the sign, and span 0.20 eV, or 19% of r²SCAN+rVV10's value. RPBE, without dispersion, has the same sign as r²SCAN+rVV10.", "zero_point_term_to_add_eV": {"r²SCAN+rVV10": 0.25}}, {"quantity": "desorption energy of what leaves", "definition": "The energy of the products apart less that of the path's end. It includes the surface's relaxation afterwards, and no barrier to it was searched for.", "eV": {"r²SCAN+rVV10": 0.16, "HSE06-D3(BJ)": 0.17, "rev-vdW-DF2": 0.15, "RPBE": -0.1}, "agreement": "The slab's 3 methods with dispersion agree on the sign, and span 0.02 eV, or 13% of r²SCAN+rVV10's value. RPBE, without dispersion, has the opposite sign to r²SCAN+rVV10.", "zero_point_term_to_add_eV": {"r²SCAN+rVV10": -0.02}}], "rate_constants": {"about": "log₁₀ of rates in s⁻¹ over one saddle at one site, by harmonic transition-state theory. Each takes its method's energies, and r²SCAN+rVV10's quantum vibrations of the atoms that the zero-point terms cover, with those under 50 cm⁻¹ raised to that. The spread is that of the methods with dispersion. It isn't the whole error, since tunnelling, other paths, anharmonic motion and the other atoms' entropy are left out. None is given where a barrier is too low for the theory, or from a molecule that the method binds by under 3kT. They haven't been checked against measurements, and aren't rates of growth or etching.", "tables": [{"of": "From the gas over the saddle. It's for a free site and an ideal gas at 1 Torr, and holds while adsorbed molecules mostly desorb again. None is given where they would mostly fill the site.", "rates": [{"celsius": 100, "log10_per_second": {"r²SCAN+rVV10": -6.3, "HSE06-D3(BJ)": -8.3, "rev-vdW-DF2": -4.2, "RPBE": -7.4}, "spread_in_decades": 4.1}, {"celsius": 200, "log10_per_second": {"r²SCAN+rVV10": -3.9, "HSE06-D3(BJ)": -5.4, "rev-vdW-DF2": -2.2, "RPBE": -4.7}, "spread_in_decades": 3.2}, {"celsius": 300, "log10_per_second": {"r²SCAN+rVV10": -2.3, "HSE06-D3(BJ)": -3.5, "rev-vdW-DF2": -0.9, "RPBE": -2.9}, "spread_in_decades": 2.6}, {"celsius": 400, "log10_per_second": {"r²SCAN+rVV10": -1.2, "HSE06-D3(BJ)": -2.2, "rev-vdW-DF2": 0.0, "RPBE": -1.7}, "spread_in_decades": 2.2}]}, {"of": "Backwards from the path's end over the saddle. The molecule can desorb instead, so this doesn't rank gases by how readily they react.", "rates": [{"celsius": 100, "log10_per_second": {"r²SCAN+rVV10": -11.7, "HSE06-D3(BJ)": -12.9, "rev-vdW-DF2": -11.5, "RPBE": null}, "spread_in_decades": 1.4}, {"celsius": 200, "log10_per_second": {"r²SCAN+rVV10": -6.9, "HSE06-D3(BJ)": -7.9, "rev-vdW-DF2": -6.8, "RPBE": null}, "spread_in_decades": 1.1}, {"celsius": 300, "log10_per_second": {"r²SCAN+rVV10": null, "HSE06-D3(BJ)": -4.6, "rev-vdW-DF2": null, "RPBE": null}}]}]}, "notes": ["Where two minima follow each other on the path, the saddle between them wasn't located. They can differ in conformation or in bonding.", "A separate search over sites and conformers found no product of this equation alone that lies more than 0.05 eV below this path's.", "In the potential, 14 of the 14 paths that were found reached the product with no saddle.", "HSE06-D3(BJ)'s exact exchange is on VASP's coarser grid (PRECFOCK = Fast). "], "states": {"about": "All of these are r²SCAN+rVV10's, unless a key names another method. An atom's number is its place in the cell, and a bonded neighbour is any atom within about 1.3 times the sum of the covalent radii, which at a saddle can be a mere contact. Energies count from the surface before the step, with any arriving gas far away. An imaginary wavenumber is from DFT's curvature along a direction that the optimiser's model gave, so its size is roughly a lower limit. Stiff vibrations are the harmonic ones above 1300 cm⁻¹, of the atoms around the reacting bonds alone. An atom's moment is that within its Voronoi cell. A slab's gap and edges are those of the whole thin slab at its k-points, surface states and underside included, so they aren't the material's own. Where a molecule has no bound empty level, its LUMO is a state of its box. The dipole is the whole cell's, and is positive where its positive end is on top. Bader's charges are from VASP's smooth valence density, in basins that critic2 found, and in tests lay up to 0.23 e from those of our DFT code (about 6% of Si's, and 10% of H's). ", "in_order": [{"state": "the surface before the step", "is": "a minimum", "lengths_Å": {"Al112–C113": 1.93}, "stiff_vibrations_per_cm": [1439, 1440, 3009, 3088, 3090, 3502], "bonded_neighbours_Å": {"Al112": "O98 1.73, O105 1.95, C113 1.93, Cl117 2.15", "C113": "H114 1.09, H116 1.10, H115 1.10, Al112 1.93"}, "bader_charges_e": {"Al112": 2.4, "C113": -0.7}, "gap_eV": {"r²SCAN+rVV10": 5.51, "HSE06-D3(BJ)": 6.39}, "band_edges_from_the_vacuum_eV": {"r²SCAN+rVV10": {"highest_filled": -7.32, "lowest_empty": -1.82}, "HSE06-D3(BJ)": {"highest_filled": -7.99, "lowest_empty": -1.6}}, "dipole_e_Å": -0.3}, {"state": "the arriving gas", "is": "an atom of H", "bonded_neighbours_Å": {"H118": "none"}, "bader_charges_e": {"H118": 0.0}, "moments_muB": {"molecule": 1.0, "H118": 1.0}}, {"state": "the path's start", "is": "a minimum", "energy_eV": -0.02, "lengths_Å": {"H118–C113": 3.05, "Al112–C113": 1.93}}, {"state": "intermediate 1", "is": "a minimum", "energy_eV": -0.07, "lengths_Å": {"H118–C113": 3.51, "Al112–C113": 1.93}, "stiff_vibrations_per_cm": [1436, 1438, 3002, 3075, 3089, 3504], "bonded_neighbours_Å": {"Al112": "O98 1.73, O105 1.95, C113 1.93, Cl117 2.15", "C113": "H114 1.09, H115 1.10, H116 1.10, Al112 1.93", "H118": "none"}, "bader_charges_e": {"Al112": 2.4, "C113": -0.74, "H118": 0.01}, "moments_muB": {"cell": 1.0, "H118": 0.95}, "gap_eV": {"r²SCAN+rVV10": 4.4, "HSE06-D3(BJ)": 6.1}, "dipole_e_Å": -0.28}, {"state": "the saddle", "is": "a saddle", "energy_eV": 0.79, "lengths_Å": {"H118–C113": 1.5, "Al112–C113": 2.18}, "angles_deg": {"Al112–C113–H118": 167}, "imaginary_wavenumber_per_cm": 1190, "stiff_vibrations_per_cm": [1329, 1357, 3046, 3219, 3250, 3478], "bonded_neighbours_Å": {"Al112": "O98 1.74, O105 1.98, Cl117 2.17, C113 2.18", "C113": "H114 1.08, H115 1.08, H116 1.09, Al112 2.18", "H118": "none"}, "bader_charges_e": {"Al112": 2.21, "C113": -0.64, "H118": -0.09}, "moments_muB": {"cell": 1.0, "H118": 0.53, "Al112": 0.28}, "gap_eV": {"r²SCAN+rVV10": 1.68, "HSE06-D3(BJ)": 2.1}, "dipole_e_Å": -0.3}, {"state": "the path's end", "is": "a minimum", "energy_eV": -1.07, "lengths_Å": {"H118–C113": 1.09, "Al112–C113": 5.01}, "bonded_neighbours_Å": {"Al112": "O98 1.73, O105 1.98, Cl117 2.16", "C113": "H115 1.09, H114 1.09, H116 1.09, H118 1.09", "H118": "C113 1.09"}, "bader_charges_e": {"Al112": 1.73, "C113": 0.05, "H118": 0.01}, "moments_muB": {"cell": 1.0, "Al112": 0.73}, "gap_eV": {"r²SCAN+rVV10": 2.29, "HSE06-D3(BJ)": 2.72}, "dipole_e_Å": -0.32}, {"state": "the surface after the step", "is": "a minimum", "stiff_vibrations_per_cm": [3494], "bonded_neighbours_Å": {"Al112": "O98 1.73, O105 1.98, Cl117 2.16"}, "bader_charges_e": {"Al112": 1.73}, "moments_muB": {"cell": 1.0, "Al112": 0.76}, "gap_eV": {"r²SCAN+rVV10": 2.3, "HSE06-D3(BJ)": 2.74}, "band_edges_from_the_vacuum_eV": {"r²SCAN+rVV10": {"highest_filled": -5.01, "lowest_empty": -2.72}, "HSE06-D3(BJ)": {"highest_filled": -5.38, "lowest_empty": -2.64}}, "dipole_e_Å": -0.33}, {"state": "the leaving gas", "is": "a molecule of CH₄", "lengths_Å": {"H118–C113": 1.09}, "bonded_neighbours_Å": {"C113": "H116 1.09, H115 1.09, H118 1.09, H114 1.09", "H118": "C113 1.09"}, "bader_charges_e": {"C113": 0.05, "H118": -0.05}, "homo_lumo_gap_eV": {"r²SCAN+rVV10": 9.67, "HSE06-D3(BJ)": 10.15}}]}, "structures": {"about": "Positions in Å of the reacting groups and the atoms that hold them, with the vacuum along +z. The slab is periodic in its plane, so two bonded atoms may be printed a cell apart. The minima and saddles are r²SCAN+rVV10's.", "the path's start": "O98 1.63 11.28 13.85; O105 4.58 11.37 14.03; Al112 2.90 11.39 15.02; C113 3.12 9.93 16.27; H114 2.27 9.90 16.97; H115 4.02 10.04 16.88; H116 3.16 8.95 15.79; Cl117 3.01 13.38 15.82; H118 3.25 8.14 18.74", "the saddle": "O98 1.61 11.30 13.84; O105 4.57 11.34 14.02; Al112 2.87 11.40 15.03; C113 3.08 9.44 15.98; H114 2.22 9.48 16.64; H115 4.06 9.58 16.41; H116 2.96 9.05 14.97; Cl117 3.10 13.43 15.76; H118 3.23 7.98 16.30", "the path's end": "O98 1.62 11.28 13.84; O105 4.59 11.36 14.03; Al112 2.88 11.36 15.02; C113 2.69 6.38 15.56; H114 1.66 6.21 15.87; H115 3.36 6.20 16.40; H116 2.79 7.41 15.22; Cl117 3.01 13.35 15.85; H118 2.94 5.71 14.74"}, "run_times": ["search for the lowest product with the learned potential PET-MAD and D3(BJ), 2 runs (118 to 122 atoms): 424 to 595 s each on 16 vCPUs (AMD EPYC).", "first guesses at the step's saddles with the learned potential PET-MAD and D3(BJ) (122 atoms): 527 s on 16 vCPUs (AMD EPYC).", "relaxations with a learned potential, and not DFT (117 atoms): 47 s on one shared H100.", "checks of the proposed structures with the learned potential PET-MAD and D3(BJ) (122 atoms): 39 s on 8 vCPUs (Intel Xeon).", "r²SCAN+rVV10 relaxation in VASP, with the learned potential PET-MAD choosing the steps (112 atoms): 765 s on 16 vCPUs (AMD EPYC).", "r²SCAN+rVV10 single point in VASP, after a rough start in RPBE, 13 runs (112 to 118 atoms): 230 to 676 s each on 32 vCPUs (AMD EPYC, Intel Xeon).", "r²SCAN+rVV10 relaxation of a molecule in VASP, with the learned potential PET-MAD choosing the steps, 4 runs (1 to 10 atoms): 103 to 507 s each on 8 vCPUs (AMD EPYC).", "r²SCAN+rVV10 single point of a molecule in VASP, after a rough start in RPBE, 4 runs (1 to 10 atoms): 80 to 142 s each on 8 vCPUs (AMD EPYC, Intel Xeon).", "r²SCAN+rVV10 relaxation in VASP, with the learned potential PET-MAD choosing the steps, 8 runs (113 to 117 atoms): 294 to 14,186 s each on 32 vCPUs (AMD EPYC, Intel Xeon).", "search for the step's paths with the learned potential PET-MAD and D3(BJ) (118 atoms): 6,665 s on 16 vCPUs (AMD EPYC).", "r²SCAN+rVV10 search for saddles and their ends in VASP, with the learned potential PET-MAD choosing the steps (118 atoms): 15,998 s on 32 vCPUs (AMD EPYC).", "rev-vdW-DF2 single point of a molecule in VASP, after a rough start in RPBE, 2 runs (1 to 5 atoms): 33 to 63 s each on 8 vCPUs (AMD EPYC, Intel Xeon).", "RPBE single point of a molecule in VASP, after a rough start in RPBE, 2 runs (1 to 5 atoms): 20 to 33 s each on 8 vCPUs (AMD EPYC, Intel Xeon).", "HSE06-D3(BJ) single point of a molecule in VASP, after a rough start in RPBE, 2 runs (1 to 5 atoms): 29 to 40 s each on 8 vCPUs (AMD EPYC, Intel Xeon).", "rev-vdW-DF2 single point in VASP, after a rough start in RPBE, 5 runs (113 to 118 atoms): 192 to 812 s each on 16 vCPUs (AMD EPYC, Intel Xeon).", "RPBE single point in VASP, after a rough start in RPBE, 5 runs (113 to 118 atoms): 274 to 424 s each on 16 vCPUs (AMD EPYC, Intel Xeon).", "HSE06-D3(BJ) single point in VASP, after a rough start in RPBE, 5 runs (113 to 118 atoms): 729 to 1,856 s each on 32 vCPUs (AMD EPYC, Intel Xeon).", "r²SCAN+rVV10 force constants by finite differences in VASP, 5 runs (113 to 118 atoms): 4,084 to 11,625 s each on 32 vCPUs (AMD EPYC).", "r²SCAN+rVV10 force constants by finite differences in VASP, 2 runs (1 to 5 atoms): 332 to 693 s each on 8 vCPUs (AMD EPYC)."]}